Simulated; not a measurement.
{"formula": "C18H12Br5Fe2N6S6", "space_group": "R3", "property": "refractive index and optical absorption", "method": {"name": "r²SCAN+rVV10 by independent particles, moved to HSE06's gap, without excitons, local fields, phonons or spin–orbit coupling", "program": "dft", "known_error": "We have no test on magnets, and in our tests on 54 other crystals with direct gaps over 1.2 eV, it missed the refractive index measured below the gap by 3% on average."}, "notes": ["The onsets share the error of HSE06's gap. In our tests on 44 magnetic insulators of 3d metals, HSE06 missed the measured gap, mostly an edge of absorption, by 0.7 eV on average, and was usually too wide.", "Coordinates of k are in the reciprocal axes of the conventional cell.", "The remaining notes are on the crystal's structure and ground state.", "Without a U, the gap in r²SCAN+rVV10 of a compound with moments on an open d shell can be several times too narrow.", "r²SCAN+rVV10 can choose the wrong magnetic order, or give one to a crystal that really has none."], "caution": "Some of these results are doubtful; see the notes after them.", "values": {"refractive_index_at_long_wavelengths": 1.89, "electronic_permittivity": 3.58, "refractive_index_at_589_nm": 1.97, "refractive_index_at_589_nm_by_polarisation": {"across c": 1.93, "along c": 2.04}, "birefringence_at_long_wavelengths": 0.103, "birefringence_at_589_nm": 0.112, "abbe_number": null, "onset_of_direct_absorption_at_1_per_μm_eV": 2.41, "onset_above_band_gap_eV": 0.0, "onset_of_direct_absorption_at_10_per_μm_eV": 3.94, "direct_absorption_at_589_nm_per_μm": 0, "efficiency_of_an_ideal_solar_cell_0.5_μm_thick_by_direct_absorption_percent": 5.6}, "structure": {"cell": {"a": 11.999, "c": 17.601}, "sites": [["Fe", "3a", 0, 0, 0.0009], ["Fe", "3a", 0, 0, 0.3571], ["C", "9b", 0.0038, 0.1733, 0.4819], ["C", "9b", 0.0446, 0.7085, 0.2706], ["C", "9b", 0.055, 0.8045, 0.3171], ["C", "9b", 0.066, 0.5402, 0.0527], ["C", "9b", 0.1702, 0.3745, 0.4276], ["C", "9b", 0.195, 0.1126, 0.232], ["N", "9b", 0.0449, 0.1531, 0.4171], ["N", "9b", 0.1417, 0.1233, 0.2948], ["H", "9b", 0.0145, 0.7728, 0.6104], ["H", "9b", 0.165, 0.0671, 0.5174], ["H", "9b", 0.1665, 0.0228, 0.2032], ["H", "9b", 0.1929, 0.098, 0.7474], ["S", "9b", 0.0019, 0.4146, 0.1751], ["S", "9b", 0.0779, 0.7243, 0.864], ["Br", "3a", 0, 0, 0.6458], ["Br", "3a", 0, 0, 0.8677], ["Br", "9b", 0.0399, 0.2021, 0.0426]], "relaxed_in": "r²SCAN+rVV10", "starting_structure": "a measured one from the Crystallography Open Database"}, "ground_state": {"method": "r²SCAN+rVV10", "program": "dft", "energy_above_hull_meV_per_atom": 238, "magnetic_order": "ferromagnetic", "kind_of_order_is_decided_in_this_method": false}, "notes_on_the_results": {"notes": ["Every transition is moved up by 1.62 eV, which makes the least direct gap 2.41 eV, as in HSE06. That is also its band gap.", "The transition across r²SCAN+rVV10's least direct gap, at the zone-boundary point k = (0.5, 0, 0.5), is forbidden or nearly so: its Kane energy 2|p|²/m is under 0.01 eV. The first transition at that point whose mean Kane energy is 1 eV or more lies 2.31 eV higher.", "Some polarisation reaches 1 per μm at 2.41 eV, but from 2.53 to 2.71 eV none does, and only at 2.72 eV do they all. By axis, it is first reached at 2.41 eV across c and 2.71 eV along c. In between, the strongest absorption falls back to 0.00 per μm, at 2.62 eV.", "Up to 9 eV, the mean ε₂, smoothed by 0.1 eV, has 7 peaks, of which the lowest in energy and the most prominent are 0.48 at 3.6 eV, 3.1 at 5.4 eV, 3.4 at 6.1 eV and 3.6 at 7.1 eV.", "The mean index rises by 0.0048 from 656 to 486 nm, for an Abbe number of 200.9, which doesn't count, since the crystal absorbs at or near those wavelengths.", "Sunlight (AM1.5G) offers 7.4 mA/cm² above the band gap of 2.41 eV, of which a film 500 nm thick on a mirror, with no reflection at its front, absorbs 2.9. With only the radiative loss of a perfect absorber with that gap, a film's efficiency would be 5.6%. That is as uncertain as the absorption near the edge.", "The shift exceeds the gap that it corrects, so the strength of the absorption near the edge is uncertain. Where that absorption is strong, the index is uncertain too, even at long wavelengths. In a magnet one shift for all transitions is crude, and those within an ion's own shell, which colour many such crystals, are missing.", "A weaker band lies below the main absorption, and the onset at 1 per μm may be either's.", "The remaining notes are on the crystal's structure and ground state.", "The magnetic order is undecided, since the lowest states are too close to rank with confidence. The spins lie 9.1 Å or more apart and hardly couple, so they would be paramagnetic at all but the lowest temperatures."]}, "run_times": {"this_property": ["HSE06 single point with band energies (49 atoms, 3×3×3 k-mesh, bands at 3 k-points, spin-polarised): 2.8 min on 32 vCPUs (Intel Xeon).", "r²SCAN+rVV10 single point with independent-particle optics (49 atoms, 4×4×4 k-mesh, 274 bands, k·p interpolation between the k-points, spin-polarised): 3.1 min on 16 vCPUs (Intel Xeon).", "r²SCAN+rVV10 single point with independent-particle optics (49 atoms, 4×4×4 k-mesh, 1 k-point for the optics, 73 empty bands, spin-polarised): 75 s on 16 vCPUs (AMD EPYC).", "Together these used 2.6 vCPU-hours."]}}